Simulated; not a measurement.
{"formula": "Y4Fe3B6", "space_group": "C2/m", "property": "surface energy and work function", "of": {"face": "(0 0 1)", "termination": "half a plane of Fe, with 2 Y at 1.68 Å beneath it as cut"}, "method": {"name": "r²SCAN on a slab", "program": "dft", "known_error": "In our r²SCAN tests on four faces of Fe and Ni, work functions were 0.25 to 1.0 eV too low, and Fe's mean surface energy matched measurement; other magnets' are untested."}, "notes": ["The slab was started in the crystal's magnetic order, and no other was tried at the face.", "The surface stress is rough: in our test on one face of a metal, it went from 0.8 to 1.9 N/m with the mesh and the thickness.", "The moments are sizes, for each element's outermost atoms, however deep those lie. Each is within a sphere whose radius is about 0.4 of its atom's shortest bond, so a change in that bond at the face changes the value by that alone.", "The cut leaves half of one plane on each side, and a face that ends in a whole plane can have very different values.", "The cut breaks 12.1 Y–Fe (3.05 to 3.31 Å), 8.0 Y–Y (3.55 Å) and 4.0 Fe–Fe (2.47 Å) bonds per nm², for the two new faces together.", "The slab is bare and stoichiometric. A learned potential (PET-OMat) chose its cut and starting positions, from which r²SCAN relaxed it. A reconstruction may have been missed, and no other thickness was tried.", "The remaining notes are on the crystal's structure and ground state.", "r²SCAN puts the magnetic metals Cr, Fe and Co too low in energy beside many of their compounds, so one that has been made can seem unstable, most of all where that element is among its competing phases.", "r²SCAN can give a metal moments that are too large, or that the real one lacks, and can choose the wrong order."], "caution": "The crystal's structure or ground state is in some doubt; see the notes after the results.", "structure": {"cell": {"a": 9.312, "b": 5.346, "c": 7.526, "beta": 105.2}, "sites": [["Y", "4i", 0.2244, 0, 0.769], ["Y", "4i", 0.4444, 0, 0.2318], ["Fe", "2a", 0, 0, 0], ["Fe", "4i", 0.1279, 0, 0.3315], ["B", "4h", 0, 0.1679, 0.5], ["B", "8j", 0.1669, 0.334, 0.5013]], "relaxed_in": "r²SCAN", "starting_structure": "a calculated one from the Materials Project", "slab": {"atoms": 52, "thickness_A": 14.5, "surface_cell": {"a": 5.35, "b": 9.31, "gamma": 90.0}}}, "values": {"surface_energy_J_per_m2": 1.12, "work_function_eV": 3.54, "tensile_surface_stress_averaged_over_directions_N_per_m": 0.6, "outer_atoms_move_out_from_slab_middle_A": {"Fe": -0.26}, "moment_within_spheres_of_topmost_atoms_μB": {"Fe": 2.99}, "their_moment_within_spheres_in_the_crystal_μB": {"Fe": 3.02}}, "ground_state": {"method": "r²SCAN", "program": "dft", "energy_above_hull_meV_per_atom": 75, "magnetic_order": "antiferromagnetic"}, "notes_on_the_results": {"notes": ["Another cut of this face gives 1.15 J/m², as the mean of its two sides.", "The remaining notes are on the crystal's structure and ground state.", "The crystal's relaxation began in space group R-3m with 13 atoms in the primitive cell, and didn't keep that symmetry.", "Against the structure on which the magnetic orders were first compared, the lowest one's relaxation strains the crystal by up to 8.2% and shifts atoms by up to 0.31 Å."]}, "run_times": {"this_property": ["The learned potential PET-OMat, first guess at the structure, which DFT may not use (26 atoms): 10 s on 4 vCPUs (AMD EPYC).", "The learned potential PET-OMat, screening and relaxations of candidate slabs, 4 runs: from 1.7 min (at most 96 atoms, 1 face) to 5.2 min (at most 165 atoms, 7 faces) on 16 vCPUs (AMD EPYC), summing to 12 min.", "r²SCAN relaxation in a fixed cell, 6 runs (spin-polarised, cell with vacuum): from 96 s (52 atoms, 28 k-points, 5 steps) to 18 min (78 atoms, 20 k-points, 11 steps) on 16 vCPUs (AMD EPYC), summing to 47 min.", "r²SCAN single point, 9 runs (spin-polarised): from 2.0 min (26 atoms, 594 k-points) to 15 min (78 atoms, 42 k-points, cell with vacuum) on 16 vCPUs (AMD EPYC), summing to 59 min.", "Together these used 31 vCPU-hours.", "These runs were for 6 cuts of its faces together."]}}